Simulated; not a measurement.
{"formula": "Ba2Sr2Bi2O", "space_group": "I4/mmm", "property": "spin–orbit splittings at the band edges", "method": {"name": "r²SCAN with spin–orbit coupling", "program": "dft", "known_error": "In our tests on 11 semiconductors with no atom heavier than tellurium, r²SCAN's split-off energies were typically 5% under the measured ones (in Carrier and Wei, arXiv:cond-mat/0403409), while its gaps are usually too narrow, and its spin splittings have had only one test against measurement (Sakano et al., arXiv:1205.3005)."}, "notes": ["The bands, and so the gap, were made self-consistent with spin–orbit coupling, with no atom moved.", "The crystal has an inversion, which with time reversal keeps every level twofold, so no band's spins are split.", "Coordinates of k are in the reciprocal axes of the conventional cell.", "The remaining notes are on the crystal's structure and ground state.", "The ground state's two gaps alone don't show whether spin–orbit coupling has inverted the bands.", "Without spin–orbit coupling, the gap in r²SCAN+rVV10 of a compound of Pb, Bi or Po can be far wider than the real one, as it is in PbTe and Bi₂Te₃.", "With spin–orbit coupling a gap in r²SCAN+rVV10 is usually too narrow, unless the bands are inverted, so it needn't be nearer the real one than the gap without."], "caution": "Some of these results are doubtful; see the notes after them.", "values": {"r²SCAN_gap_without_the_coupling_eV": 0.79, "r²SCAN_gap_with_the_coupling_eV": 0.26, "valence_top_at": "zone-boundary point k = (0, 0, 1)", "conduction_bottom_at": "zone-boundary point k = (0, 0, 1)", "valence_spin_splitting_meV": 0, "valence_spin_splitting_coefficient_α_eV_Å": 0, "conduction_spin_splitting_meV": 0, "conduction_spin_splitting_coefficient_α_eV_Å": 0}, "structure": {"cell": {"a": 5.103, "c": 18.11}, "sites": [["Ba", "4e", 0, 0, 0.1662], ["Sr", "4c", 0, 0.5, 0], ["Bi", "4e", 0, 0, 0.3664], ["O", "2a", 0, 0, 0]], "relaxed_in": "r²SCAN+rVV10", "starting_structure": "a calculated one, made by putting other elements into a structure from the Materials Project or the Crystallography Open Database and relaxing it with the learned potential PET-OMat"}, "ground_state": {"method": "r²SCAN+rVV10", "program": "dft", "energy_above_hull_meV_per_atom": 0, "magnetic_order": "none"}, "notes_on_the_results": {"notes": ["In so narrow a gap the coupling may have inverted the bands, which this calculation doesn't check.", "Without the coupling, neither edge is a threefold level that lies clear of the other bands, so no split-off energy is given."]}, "run_times": {"this_property": ["r²SCAN single point, 2 runs (7 atoms): 8 s (75 k-points) and 11 s (200 k-points) on 4 vCPUs (AMD EPYC).", "r²SCAN single point with band energies, 2 runs (7 atoms, 100 k-points): 7 s (bands at 3 k-points) and 14 s (bands at 60 k-points) on 4 vCPUs (AMD EPYC).", "r²SCAN+SOC single point with band energies (7 atoms, 64 k-points, with a search for the band edges over many further k-points): 11 s on 16 vCPUs (AMD EPYC).", "Together these used 5.6 vCPU-minutes."]}}